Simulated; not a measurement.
{"reaction": "TaCl2 → TaCl + Cl", "what": "Loss of Cl from tantalum dichloride as a radical, in the gas", "about": "Each species is calculated as one uncharged molecule in vacuum, in its lowest form found, whatever its form in a real solid, liquid or vapour. Molecules are chosen to fill series, and some have never been made.", "series": ["Loss of Cl from MCl2 as a radical, in the gas", "Loss of X from TaX2 as a radical, in the gas", "Loss of Cl from TaClₙ as a radical, in the gas"], "method": {"program": "The DFT code, in Gaussian basis sets, with all electrons and scalar relativity (X2C).", "structures": "Shapes, conformers and spins were searched with the learned potential OrbMol-v2. The lowest few of each spin were then relaxed in PBE0-D3(BJ), which also gave the harmonic vibrations. That used x2c-TZVPPall on C and H, and the energies' basis on other atoms.", "energies": "Single points on those structures, each with a search for lower electronic states, in x2c-TZVPPall (quadruple zeta from K on) with added diffuse functions, and with no counterpoise correction. Open shells are unrestricted, and so is a singlet where that lowers it. Each species has the spin that is lowest in ωB97M-V, which is the main method. ωB97M(2) is a double hybrid. Its second-order term can fail badly for a partly filled d shell, above all in the first row.", "CCSD(T)": "On restricted Hartree–Fock orbitals, in x2c-TZVPPall, plus MP2's change on going to x2c-QZVPPall with added diffuse functions. Hf to Hg instead have cc-pwCVTZ-PP and cc-pwCVQZ-PP, with core potentials. The valence is correlated, with any shells just under it, and the rest is frozen. It isn't extrapolated to a complete basis. Where CCSD(T)'s reference wasn't Hartree–Fock's lowest determinant, both runs of MP2 kept that reference, by maximum overlap. ", "thermal_terms": "An ideal gas at 1 bar, of rigid rotors with PBE0-D3(BJ)'s unscaled harmonic vibrations. The entropy of modes under about 100 cm⁻¹ is damped by Grimme's formula. Only one conformer counts, so entropies and free energies of floppy molecules are rough. All the methods share these terms, and the spin–orbit shift.", "charges_and_bond_orders": "Intrinsic charges and spin populations come from the DFT code's own form of intrinsic atomic orbitals, and bond orders are Wiberg–Mayer indices in similar orbitals.", "spin_orbit_coupling": "Its shift is that of self-consistent two-component PBE0, in a triple-zeta basis with spin–orbit core potentials on heavy atoms. A light degenerate radical has its first-order lowering instead, and a free F, Cl or Br atom has its hydride's shift plus that lowering (an atom's from the DFT code's built-in PBE atom)."}, "check_against_measurements": "On 30 measured transition metals' bond enthalpies (nearly all to F, Cl or methyl, and none of them to Zr or Hf), ωB97M-V is off by a mean of 18 kJ/mol (4.8%), and passes the marks that were set beforehand. Its changes between like molecules are 23% off, and 47 of the 49 clear ones have the right sign. The other methods' mean errors are PBE0-D3(BJ) 3.7%, r²SCAN-D4 6.2%, ωB97M(2) 5.3%, CCSD(T) 3.8% on 25. CCSD(T)'s leaves out 1 case with a free Cu atom or opposed spins, withheld by a rule made after this check showed that such values can be far off.", "check_of_the_search": "Of 139 random reactions that were searched again, with 2.5 times the effort and other random starts, 0 of 263 species and 2 of 32 saddles came out over 4 kJ/mol lower. The largest fall in a barrier was 41 kJ/mol (13%). The reaction enthalpies moved by a mean of 0.1 kJ/mol (0.04%). That leaves out 1 whose repeat hadn't ended.", "doubts": ["TaCl has a degenerate ground state, whose spin–orbit lowering (about 33 kJ/mol to first order) is treated only roughly, and may be missed in part or wholly. Every method shares that error.", "Some of these results are doubtful; see the notes after them."], "products_less_reactants": {"enthalpy_at_298_K_kJ_per_mol": {"ωB97M-V": 507.6, "PBE0-D3(BJ)": 537.0, "r²SCAN-D4": 535.5, "ωB97M(2)": 531.7, "CCSD(T)": 513.9}, "agreement": "The 5 values agree on its sign. They span 29 kJ/mol, or 6% of ωB97M-V's.", "its_parts_kJ_per_mol": {"ωB97M-V electronic energy": 523.6, "spin–orbit shift": -14.1, "PBE0-D3(BJ) zero-point energy": -2.6, "heating to 298 K": 0.7}, "PBE0-D3(BJ)_entropy_at_298_K_J_per_mol_K": 116, "ωB97M-V_Gibbs_energy_at_1_bar_kJ_per_mol": {"298 K": 473, "500 K": 447, "700 K": 422}, "D3(BJ)_dispersion's_part_of_PBE0's_value_kJ_per_mol": 3.6}, "the_broken_bond_in_PBE0-D3(BJ)": {"ligand": "Cl", "distances_Å": {"Ta–Cl": 2.28}, "bond_order": 1.0, "relaxed_force_constant_N_per_m": 260, "ligand's_intrinsic_charge_e": -0.35, "ligand's_Bader_charge_e": -0.64, "electronic_energy_to_part_the_unrelaxed_fragments_kJ_per_mol": 552, "their_relaxation_afterwards_kJ_per_mol": {"the rest": -1, "the ligand": 0}}, "ceilings_on_the_rate": {"method": "A rough ceiling, as no path was searched: the equilibrium constant, times the rate at which the two products would rejoin if every collision of hard spheres 5 Å across did so, and at most kT/h. A barrier to rejoining, a change of spin or the need to line up makes the real rate lower, perhaps by powers of ten. It's the forward rate alone, in the high-pressure limit, so a small molecule at a reactor's pressure can be far slower, and a surface far faster. The rates aren't checked against measurements, and an error of 10 kJ/mol changes one 8-fold at 300 °C. The methods share their entropies, whose error can be tenfold too, and isn't in the spread.", "200 °C": {"log10_of_the_rate_per_s": {"ωB97M-V": -39.9, "PBE0-D3(BJ)": -43.2, "r²SCAN-D4": -43.0, "ωB97M(2)": -42.6, "CCSD(T)": -40.6}, "spread_across_methods_in_powers_of_ten": 3.2, "in_ωB97M-V": {"set_by": "the products' parting", "ΔH_kJ_per_mol": 507, "log10_of_the_prefactor_of_exp(−ΔH/RT)_per_s": 16.1}}, "300 °C": {"log10_of_the_rate_per_s": {"ωB97M-V": -30.1, "PBE0-D3(BJ)": -32.8, "r²SCAN-D4": -32.7, "ωB97M(2)": -32.3, "CCSD(T)": -30.7}, "spread_across_methods_in_powers_of_ten": 2.7, "in_ωB97M-V": {"set_by": "the products' parting", "ΔH_kJ_per_mol": 507, "log10_of_the_prefactor_of_exp(−ΔH/RT)_per_s": 16.1}}, "400 °C": {"log10_of_the_rate_per_s": {"ωB97M-V": -23.2, "PBE0-D3(BJ)": -25.5, "r²SCAN-D4": -25.4, "ωB97M(2)": -25.1, "CCSD(T)": -23.7}, "spread_across_methods_in_powers_of_ten": 2.3, "in_ωB97M-V": {"set_by": "the products' parting", "ΔH_kJ_per_mol": 507, "log10_of_the_prefactor_of_exp(−ΔH/RT)_per_s": 16.1}}}, "species": [{"species": "TaCl2", "name": "tantalum dichloride", "formula": "Cl2Ta", "spin": "quartet", "⟨S²⟩_in_ωB97M-V": 3.757, "spins_tried": ["doublet", "quartet"], "electronic_energies_of_other_low_spins_over_this_one_kJ_per_mol": {"broken-symmetry doublet (a mixture of spins, with ⟨S²⟩ = 1.12 in ωB97M-V)": {"ωB97M-V": 0.9, "PBE0-D3(BJ)": 25.8, "r²SCAN-D4": 16.4, "ωB97M(2)": 19.0}}, "starts_relaxed": {"by the learned potential": 18, "by DFT, until clearly higher": 6}, "in_PBE0-D3(BJ)": {"bonds_to_the_centre": [{"ligand": "Cl", "count": 2, "distances_Å": {"Ta–Cl": 2.28}, "bond_order": 1.0, "relaxed_force_constant_N_per_m": 260, "ligand's_intrinsic_charge_e": -0.35}], "angles_degrees": {"Cl–Ta–Cl": [180]}, "centre's_charge_e": {"intrinsic": 0.71, "Bader": 1.27}, "centre's_intrinsic_spin_population": 3.11, "dipole_moment_D": 0.0, "highest_filled_level_eV": -6.08, "orbital_gap_eV": 3.35, "zero_point_energy_kJ_per_mol": 4.9, "entropy_at_298_K_J_per_mol_K": 306, "strongest_harmonic_infrared_bands_[cm⁻¹,km/mol]": [[392, 138]], "atoms_Å": "Ta 0.000 0.000 0.000; Cl 2.159 -0.133 0.720; Cl -2.159 0.133 -0.720"}}, {"species": "TaCl", "name": "tantalum monochloride", "formula": "ClTa", "spin": "triplet", "⟨S²⟩_in_ωB97M-V": 2.062, "spins_tried": ["singlet", "triplet", "quintet"], "electronic_energies_of_other_low_spins_over_this_one_kJ_per_mol": {"quintet": {"ωB97M-V": 23.8, "PBE0-D3(BJ)": -11.1, "r²SCAN-D4": -3.4, "ωB97M(2)": 10.8}, "broken-symmetry singlet (a mixture of spins, with ⟨S²⟩ = 1.12 in ωB97M-V)": {"ωB97M-V": 32.2, "PBE0-D3(BJ)": 24.2, "r²SCAN-D4": 18.7, "ωB97M(2)": 31.2}}, "starts_relaxed": {"by the learned potential": 30, "by DFT, until clearly higher": 3}, "in_PBE0-D3(BJ)": {"bonds_to_the_centre": [{"ligand": "Cl", "count": 1, "distances_Å": {"Ta–Cl": 2.248}, "bond_order": 1.18, "relaxed_force_constant_N_per_m": 271, "ligand's_intrinsic_charge_e": -0.32}], "centre's_charge_e": {"intrinsic": 0.32, "Bader": 0.6}, "centre's_intrinsic_spin_population": 1.95, "dipole_moment_D": 2.13, "highest_filled_level_eV": -5.5, "orbital_gap_eV": 2.94, "zero_point_energy_kJ_per_mol": 2.4, "entropy_at_298_K_J_per_mol_K": 257, "strongest_harmonic_infrared_bands_[cm⁻¹,km/mol]": [[394, 34]], "atoms_Å": "Ta 0.000 0.000 0.000; Cl -2.197 0.073 -0.472"}}, {"species": "Cl", "name": "chlorine atom", "formula": "Cl", "smiles": "[Cl]", "spin": "doublet", "⟨S²⟩_in_ωB97M-V": 0.752}], "notes_on_the_results": {"doubts": ["In ωB97M-V the broken-symmetry doublet (a mixture of spins, with ⟨S²⟩ = 1.12 in ωB97M-V) of TaCl2 is only 1 kJ/mol higher, which is too little to be sure of its spin.", "The methods disagree on the spin of TaCl: the quintet is lower in PBE0-D3(BJ) and r²SCAN-D4. Every value is for the triplet.", "CCSD(T) is unsure for TaCl, whose T1 diagnostic is 0.057.", "The DFT code warned of TaCl in ωB97M-V (unstable start), so that method's value is less sure.", "The DFT code warned of TaCl in ωB97M(2) (unstable start), so that method's value is less sure.", "The DFT code warned of TaCl in CCSD(T) (reference not lowest), so that method's value is less sure."]}, "run_times": ["search over shapes, conformers and spins, with the learned potential OrbMol-v2, 2 runs (2 to 3 atoms): 12 to 14 s each on 4 vCPUs (AMD EPYC).", "PBE0-D3(BJ) relaxations and vibrations, in the DFT code, 3 runs (1 to 3 atoms): 5 to 929 s each on 4 vCPUs (AMD EPYC, Intel Xeon).", "single points in four functionals, with PBE0's charges and bond orders, in the DFT code, 6 runs (1 to 3 atoms): 7 to 329 s each on 4 vCPUs (AMD EPYC, Intel Xeon).", "PBE0 single points without and with spin–orbit coupling, in the DFT code, 3 runs (2 to 3 atoms): 3 to 160 s each on 4 vCPUs (AMD EPYC).", "CCSD(T) in a triple-zeta basis, and MP2 in a quadruple-zeta one, in the DFT code, 3 runs (2 to 3 atoms): 53 to 90 s each on 8 vCPUs (AMD EPYC).", "CCSD(T) in a triple-zeta basis, and MP2 in a quadruple-zeta one, in the DFT code (1 atoms): 4 s on 4 vCPUs (AMD EPYC).", "PBE0-D3(BJ) single points of the two unrelaxed fragments, in the DFT code (2 atoms): 30 s on 4 vCPUs (AMD EPYC)."]}